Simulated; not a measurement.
{"formula": "GaAs", "space_group": "F-43m", "property": "point defect", "of": {"defect": "Mo on Ga's site"}, "method": {"name": "r²SCAN supercell at one k-point, searched from several starting structures in PBEsol, corrected for its size, and set against HSE06's band edges, with the energies of the states that are stable or nearly so from a larger supercell of 128 atoms", "program": "VASP 6.6.1, with our DFT code for the band edges and the permittivity, and pydefect 0.10.1 for the correction", "known_error": "Twenty-nine levels of Ti to Cu, nearly all in tetrahedral semiconductors, were 0.2 eV from measured ones on average, but both in gaps of over 3.5 eV were 0.8 too high; formation energies were 0.5 eV off for Schottky and Frenkel pairs, nearly all in halides, and a like calculation of neutral oxygen vacancies was 0.8 eV off; those tests had no larger supercell and no 4d or 5d guest."}, "caution": "Some of these results are doubtful; see the notes after them.", "structure": {"cell": {"a": 5.666}, "sites": [["Ga", "4a", 0, 0, 0], ["As", "4c", 0.25, 0.25, 0.25]], "relaxed_in": "r²SCAN", "starting_structure": "a measured one from the Crystallography Open Database"}, "values": {"host_band_gap_eV": 1.35, "stable_charges": [1, 0, -1], "transition_levels": [{"charges": "+1/0", "above_valence_band_eV": 0.86, "below_conduction_band_eV": 0.49}, {"charges": "0/-1", "above_valence_band_eV": 1.11, "below_conduction_band_eV": 0.24}], "formation_energy_with_fermi_level_at_valence_band_top_eV": {"+1": 1.61, "0": 2.47, "-1": 3.58, "-2": 5.54}, "formation_energy_with_fermi_level_in_mid_gap_eV": 2.28, "growth_for_these_energies": {"favours_the_defect": "most", "chemical_potentials_from_elements_at_0_K_eV": {"Mo": -0.36, "Ga": -0.65}, "in_equilibrium_with": ["solid Mo₅As₄ from the Materials Project", "solid Mo₂As₃ from the Materials Project"]}, "unpaired_electrons": {"+1": 2, "0": null, "-1": 0}, "capture_of_a_carrier": {"charge_before": 0, "captures": "hole", "zero_phonon_line_eV": 0.86, "relaxation_energy_eV": 0.21, "mean_phonon_energy_meV": 21, "huang_rhys_factor": 10.1, "classical_barrier_to_nonradiative_capture_eV": 0.49, "emission_peak_if_radiative_eV": 0.65, "emission_width_at_300_K_eV": 0.25}}, "measured": ["Measured on GaAs (F-43m): defect level below the conduction band 0.806 eV (for Mo, acceptor, substitutional, Ga site uncertain, luminescence)."], "ground_state": {"method": "r²SCAN", "program": "our DFT code", "energy_above_hull_meV_per_atom": 0, "magnetic_order": "none"}, "notes_on_the_results": {"notes": ["Charges from +3 to −3 were calculated, in a supercell of 54 atoms whose images lie 12.0 Å apart. There, at one mean-value k-point, away from Γ, VASP relaxed 27 defect structures with PBEsol, and then, with r²SCAN, the best at each charge that the defect held. A relaxation stops, often at its first step in the second functional, once it is predicted to gain under 4 meV more in the first or 8 meV in the second, and that gain is counted. One that runs out of steps may have up to 50 meV left. The size correction (after Kumagai and Oba) uses a static permittivity of 13.6.", "Aligned by the mean electrostatic potential, HSE06's valence-band top lies 0.16 eV below r²SCAN's, and its conduction-band bottom 0.25 eV above r²SCAN's, whose gap is 0.94 eV with the supercell's settings. Unless it is said below, a deep level stays put while those edges move, so its depth changes by that edge's shift.", "With r²SCAN, VASP also relaxed the states that are stable or nearly so in a larger supercell, of 128 atoms whose images lie 16.0 Å apart, and corrected them likewise. That changed their energies by −0.07 eV at +1, +0.01 eV at 0 and −0.08 eV at −1. The results include those changes, while the structures, the relaxation that follows a capture and any other state's energy are the first cell's. Counting from the valence-band top, the first cell alone gave (+1/0) at 0.79 eV; (0/−1) at 1.20 eV.", "At a charge of +1, with two unpaired electrons and 83% of the atoms' spin on one Mo, it has 4 As at 2.49 Å, where Ga had 4 As at 2.45 Å. At a charge of 0, with three unpaired electrons and 83% of the atoms' spin on one Mo, it has 4 As at 2.50 Å, where Ga had 4 As at 2.45 Å. At a charge of −1, it has 4 As at 2.42 to 2.45 Å, where Ga had 4 As at 2.45 Å.", "At a charge of 0 the defect can capture a hole from the valence-band top, which frees 0.86 eV. The atoms then move, by 3.0 amu^½ Å in mass-weighted distance, and give 0.21 eV to phonons, so the emission peaks at 0.65 eV. Of that relaxation, 0.03 eV is the correction for the cell's size, mostly for the ions' polarisation beyond it. The motion and its forces are only those within the cell. By the forces that set off that motion, the phonons' mean energy is 21 meV, and so the Huang–Rhys factor is 10. That makes the band 0.16 eV wide at half its height in the cold, and 0.25 eV at 300 K. The two states' parabolas cross 0.49 eV up, which is the classical barrier to capture without light. Any error in HSE06's gap passes into these energies. Stiff modes rule the phonons' mean energy, so the Huang–Rhys factor is a lower bound. This isn't the light of a transition within Mo's own d or f shells, which wasn't calculated. In our tests in GaN, this method's emission peaks were 0.15 to 0.9 eV too low.", "Where Mo has a partly filled d or f shell, its levels are less sure, since r²SCAN misplaces such a shell. The spin isn't settled, since in the first supercell, with one unpaired electron the charge of 0 lies only about 0.01 eV higher than with three.", "With the Fermi level at the valence-band top, the formation energy is 3.10 eV at a charge of +3 and 7.78 eV at −3. By these runs those charges are never stable, and in a larger cell the defect may not keep them.", "At a charge of −2, where it isn't stable, the last carriers may be the band's own, which only so small a cell holds near the defect. The level (0/−1) lies inside r²SCAN's own conduction band, and would leave the gap if it moved with that edge to HSE06's. Each charge's spin was chosen at a k-point that splits degenerate levels, and in PBEsol unless another came close there, so a higher one may be the true one. Only the nearest neighbours are listed, so longer bonds may be left out.", "The functionals r²SCAN, HSE06 and DD-RSH-CAM agree that this defect can turn positive (a donor level) or negative (an acceptor level), and that it is stable at a charge of +1, 0 and −1. A level counts here however deep it is, and needn't dope the crystal. Of the levels that can be compared, (0/−1) differs most: r²SCAN, HSE06 and DD-RSH-CAM put it 82%, 94% and 95% of the way up their gaps, and differ by 13% of the gap. These results aren't independent: each hybrid starts from r²SCAN's structures and spins and tries no other charge, and r²SCAN takes HSE06's band edges.", "Across a series of dopants on Ga's site in this crystal, r²SCAN, HSE06 and DD-RSH-CAM mostly agree on the trend of the levels that all three give as values. Among 19 dopants, 142 pairs of those levels have the same charges and lie at least 5% of the gap apart in some functional, and all three put 128 of these pairs in the same order. That leaves out any level that one of them doesn't settle, on which they may agree less. On whether a dopant can turn positive, negative, both or neither anywhere in the gap, they agree for 26 of the 29 whose stable charges all three give.", "The remaining notes are on the crystal's structure and ground state.", "At its size, the gap in r²SCAN is typically 20 to 40% too narrow, by our tests, and can be under half the real one."]}, "run_times": {"this_property": ["Our DFT code, r²SCAN single point (2 atoms, 6×6×6 k-mesh): 3 s on 4 vCPUs (AMD EPYC).", "Our DFT code, HSE06 single point with band energies (2 atoms, 7×7×7 k-mesh, bands at 1 k-point): 8 s on 16 vCPUs (AMD EPYC).", "Our DFT code, r²SCAN single point with band energies (2 atoms, 7×7×7 k-mesh, bands at 4 k-points): 4 s on 4 vCPUs (AMD EPYC).", "Our DFT code, r²SCAN DFPT Γ-point phonons, permittivity and Born charges with their ground state (2 atoms, 8×8×8 k-mesh, further k-points of its own for the field's response): 16 s on 4 vCPUs (Intel Xeon).", "pydefect, finite-size charge corrections, 35 runs: 2 to 3 s each on 4 vCPUs (AMD EPYC), summing to 94 s.", "Its runs, timed or not, include those on the perfect crystal, and any on an element, but not those behind its hull of competing phases."]}}